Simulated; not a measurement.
{"formula": "Sr2IrPt3Sb4", "space_group": "P-4m2", "property": "relaxed structure and formation energy", "method": {"name": "r²SCAN", "program": "our DFT code", "known_error": "On compounds other than oxides and halides in our tests, it missed measured formation enthalpies by 0.06 eV per atom and volumes by 1.6% on average. Its competing phases and elements may have used any of our builds. Put on one zero, their energies agreed within 0.13 meV per atom in nine of ten, but about one magnetic run in fifty ended in another state."}, "notes": ["A learned potential took the relaxation's first steps, and DFT finished it. No distortion of lower symmetry was looked for, except any that an order of spins or orbitals brings, so the crystal may be unstable against one.", "The values with spin–orbit coupling rest on a further run, with no atom moved. All the others leave it out. In our tests on six compounds, our DFT code and VASP differed by 0.01 eV per atom on average in the coupling's effect on the formation energy.", "The hull is built from a list of measured and predicted phases of these elements, in the same method. Most of those were relaxed by a learned potential and then loosely by DFT, which in a few left the potential's cell as it was.", "In our tests the cohesive energies of 22 transition metals missed by 0.4 eV per atom on average, and a compound carries its elements' errors in proportion.", "The states at the Fermi level are averaged over about 0.1 eV.", "A label such as Pt1 counts that element's sites, in the structure's order.", "The formation energy is relative to fcc Sr (ferromagnetic in r²SCAN, unlike the real metal; the moments lower that metal by about 8 meV per Sr atom), fcc Ir, fcc Pt and rhombohedral Sb.", "Our list of phases has no other structure of this formula, so none was compared."], "values": {"formation_energy_eV_per_atom": -0.754, "energy_above_hull_meV_per_atom": 66, "cohesive_energy_eV_per_atom": 4.55, "band_gap_eV": 0.0, "states_at_fermi_level_per_eV_per_atom": 0.57, "unenhanced_sommerfeld_coefficient_mJ_per_K2_per_mol_of_atoms": 1.34, "density_g_per_cm3": 10.32, "volume_Å3_per_atom": 23.16, "magnetic_order": "none", "formation_energy_with_spin_orbit_eV_per_atom": -0.727, "band_gap_with_spin_orbit_eV": 0.0, "states_at_fermi_level_with_spin_orbit_per_eV_per_atom": 0.55, "dimensions_of_bonding": 3, "is_polar": false, "nearest_neighbours_Å": {"Pt–Sb": 2.65, "Ir–Sb": 2.68, "Sr–Ir": 3.47}, "neighbours": {"Sr": "2 Ir at 3.47 Å, 6 Pt (2 at 3.47 and 4 at 3.59 Å) and 8 Sb (4 at 3.55 and 4 at 3.57 Å) [1 more Sb at 3.85 Å]", "Ir": "4 Sb at 2.68 Å, 4 Pt at 3.32 Å and 4 Sr at 3.47 Å", "Pt1": "4 Sb at 2.68 Å, 4 Ir at 3.32 Å and 4 Sr at 3.47 Å", "Pt2": "5 Sb (1 at 2.65 and 4 at 2.69 Å) and 4 Sr at 3.59 Å", "Sb1 and Sb2": "4 Pt at 2.69 Å, 4 Sb at 3.32 Å and 4 Sr at 3.57 Å [distorted cuboctahedron]", "Sb3": "3 Pt (1 at 2.65 and 2 at 2.68 Å), 2 Ir at 2.68 Å and 4 Sr at 3.55 Å [1 more Sr at 3.85 Å]"}, "lowest_mixture_of_other_formulas": [{"formula": "SrPtSb", "space_group": "I4_1md", "share_of_atoms": 0.5, "formation_energy_eV_per_atom": -1.09, "structure_is_from": "Alexandria"}, {"formula": "SrPt4Sb6", "space_group": "C2/c", "share_of_atoms": 0.367, "formation_energy_eV_per_atom": -0.691, "structure_is_by_analogy": true}, {"formula": "Ir", "share_of_atoms": 0.083}, {"formula": "IrSb2", "space_group": "P2_1/c", "share_of_atoms": 0.05, "formation_energy_eV_per_atom": -0.434, "structure_is_from": "the Materials Project"}], "energy_above_that_mixture_meV_per_atom": 66}, "structure": {"cell": {"a": 4.693, "c": 10.515}, "sites": [["Sr", "2g", 0, 0.5, 0.2437], ["Ir", "1a", 0, 0, 0], ["Pt", "1b", 0.5, 0.5, 0], ["Pt", "2g", 0, 0.5, 0.6259], ["Sb", "1c", 0.5, 0.5, 0.5], ["Sb", "1d", 0, 0, 0.5], ["Sb", "2g", 0, 0.5, 0.8775]], "relaxed_in": "r²SCAN", "before_relaxation": {"source": "a calculated one from the Alexandria database", "space_group": "P-4m2", "cell": {"a": 4.721, "c": 10.62}, "sites": [["Sr", "2g", 0, 0.5, 0.2421], ["Ir", "1a", 0, 0, 0], ["Pt", "1b", 0.5, 0.5, 0], ["Pt", "2g", 0, 0.5, 0.6278], ["Sb", "1c", 0.5, 0.5, 0.5], ["Sb", "1d", 0, 0, 0.5], ["Sb", "2g", 0, 0.5, 0.8776]]}}, "notes_on_the_results": {"notes": ["No lower state came from starting with parallel or opposed spins."]}, "run_times": {"relaxation_and_ground_state": ["The learned potential PET-MAD, first guess at the structure, which DFT may not use (10 atoms): 17 s on 4 vCPUs (AMD EPYC).", "Our DFT code, r²SCAN single point, 6 runs (10 atoms): from 9 s (144 k-points, light settings) to 24 s (144 k-points, spin-polarised, light settings) on 4 vCPUs (Intel Xeon), summing to 1.8 min.", "Our DFT code, r²SCAN single point, 3 runs (20 atoms, 72 k-points, spin-polarised, light settings): 13 to 77 s each on 16 vCPUs, summing to 1.8 min.", "Our DFT code, r²SCAN relaxation, 2 runs (10 atoms): 13 s (384 k-points, 5 steps) and 16 s (192 k-points, 4 steps) on 16 vCPUs.", "Our DFT code, r²SCAN single point with band energies (10 atoms, 196 k-points, bands at 121 k-points): 14 s on 16 vCPUs (AMD EPYC).", "Our DFT code, r²SCAN single point with density of states (10 atoms, 72 k-points, 576-point k-mesh for the density of states): 21 s on 4 vCPUs (Intel Xeon).", "Our DFT code, r²SCAN+SOC single point with density of states (10 atoms, 72 k-points, 576-point k-mesh for the density of states): 20 s on 16 vCPUs (AMD EPYC).", "Together these used 55 vCPU-minutes."]}}